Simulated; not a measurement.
{"formula": "PtCrTe4", "space_group": "P2/m", "property": "relaxed structure and formation energy", "method": {"name": "r²SCAN+rVV10", "program": "dft", "known_error": "On layered crystals in our tests, it missed measured formation enthalpies by 0.08 eV per atom and volumes by 1.9% on average. Its competing phases and elements may have used any of our builds. Put on one zero, their energies agreed within 0.13 meV per atom in nine of ten, but about one magnetic run in fifty ended in another state."}, "notes": ["A learned potential took the relaxation's first steps, and DFT finished it. No distortion of lower symmetry was looked for, except any that an order of spins or orbitals brings, so the crystal may be unstable against one.", "The values with spin–orbit coupling rest on a further run, with no atom moved and the spins started along c. All the others leave it out.", "The hull is built from a list of measured and predicted phases of these elements, in the same method. Most of those were relaxed by a learned potential and then loosely by DFT, which in a few left the potential's cell as it was.", "In our tests the cohesive energies of 22 transition metals missed by 0.4 eV per atom on average, and a compound carries its elements' errors in proportion.", "The states at the Fermi level are averaged over about 0.1 eV.", "A label such as Te1 counts that element's sites, in the structure's order.", "The formation energy is relative to fcc Pt, antiferromagnetic bcc Cr and trigonal Te.", "Our list of phases has no other structure of this formula, so none was compared.", "r²SCAN+rVV10 can give a metal moments that are too large, or that the real one lacks, and can choose the wrong order."], "values": {"formation_energy_eV_per_atom": -0.395, "energy_above_hull_meV_per_atom": 10, "cohesive_energy_eV_per_atom": 3.71, "band_gap_eV": 0.0, "states_at_fermi_level_per_eV_per_atom": 0.32, "unenhanced_sommerfeld_coefficient_mJ_per_K2_per_mol_of_atoms": 0.75, "density_g_per_cm3": 8.17, "volume_Å3_per_atom": 25.66, "magnetic_order": "antiferromagnetic", "kind_of_order_is_decided_in_this_method": true, "net_moment_μB_per_formula_unit": 0.0, "formation_energy_with_spin_orbit_eV_per_atom": -0.386, "band_gap_with_spin_orbit_eV": 0.0, "states_at_fermi_level_with_spin_orbit_per_eV_per_atom": 0.25, "dimensions_of_bonding": 2, "is_polar": false, "nearest_neighbours_Å": {"Pt–Te": 2.69, "Cr–Te": 2.7}, "neighbours": {"Pt": "6 Te (4 at 2.69 and 2 at 2.72 Å) [PtTe₆ octahedron, angles 84 to 96°]", "Cr": "6 Te (2 at 2.70 and 4 at 2.72 Å) [CrTe₆ octahedron, angles 85 to 95°]", "Te1": "1 Pt at 2.72 Å and 2 Cr at 2.72 Å", "Te2": "2 Pt at 2.69 Å and 1 Cr at 2.70 Å"}, "shortest_distances_of_other_pairs_Å": {"Pt–Cr": 3.97}, "lowest_mixture_of_other_formulas": [{"formula": "PtTe2", "space_group": "P-3m1", "share_of_atoms": 0.5, "formation_energy_eV_per_atom": -0.427, "structure_is_from": "the Materials Project"}, {"formula": "Cr5Te8", "space_group": "C2/m", "share_of_atoms": 0.433, "formation_energy_eV_per_atom": -0.442, "structure_is_from": "the Materials Project"}, {"formula": "Te", "share_of_atoms": 0.067}], "energy_above_that_mixture_meV_per_atom": 10}, "structure": {"cell": {"a": 5.598, "b": 4.005, "c": 6.867, "beta": 90.63}, "sites": [["Pt", "1a", 0, 0, 0], ["Cr", "1f", 0, 0.5, 0.5], ["Te", "2m", 0.2594, 0, 0.6679], ["Te", "2n", 0.2495, 0.5, 0.1653]], "relaxed_in": "r²SCAN+rVV10", "before_relaxation": {"source": "a calculated one from the Alexandria database", "space_group": "P2/m", "cell": {"a": 5.682, "b": 4.026, "c": 6.899, "beta": 90.04}, "sites": [["Pt", "1a", 0, 0, 0], ["Cr", "1f", 0, 0.5, 0.5], ["Te", "2m", 0.2567, 0, 0.6626], ["Te", "2n", 0.2471, 0.5, 0.1653]]}}, "notes_on_the_results": {"notes": ["Through its 6 Te, Pt shares edges with 2 Pt and 4 Cr. Through its 6 Te, Cr shares edges with 4 Pt and 2 Cr.", "The strongest bonds, judged by their lengths, form layers, and the shortest contact between those is Te–Te at 3.57 Å."]}, "run_times": {"relaxation_and_ground_state": ["The learned potential PET-OMat, first guess at the structure, which DFT may not use (6 atoms): 8 s on 4 vCPUs (AMD EPYC).", "r²SCAN+rVV10 single point (6 atoms, 60 k-points, spin-polarised): 12 s on 4 vCPUs (AMD EPYC).", "r²SCAN+rVV10 single point, 12 runs (spin-polarised, light settings): from 6 s (6 atoms, 288 k-points) to 21 s (12 atoms, 144 k-points) on 16 vCPUs (AMD EPYC), summing to 2.2 min.", "r²SCAN+rVV10 relaxation, 3 runs (spin-polarised): from 23 s (6 atoms, 240 k-points, 7 steps) to 53 s (12 atoms, 294 k-points, 5 steps) on 16 vCPUs (AMD EPYC), summing to 1.8 min.", "r²SCAN+rVV10 single point with band energies (12 atoms, 294 k-points, bands at 213 k-points, spin-polarised): 45 s on 16 vCPUs (AMD EPYC).", "r²SCAN+rVV10 single point with density of states (12 atoms, 72 k-points, 576-point k-mesh for the density of states, spin-polarised): 34 s on 16 vCPUs (AMD EPYC).", "r²SCAN+rVV10+SOC single point with density of states (12 atoms, 72 k-points, 576-point k-mesh for the density of states): 97 s on 16 vCPUs (AMD EPYC).", "Together these used 1.9 vCPU-hours."]}}